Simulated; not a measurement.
{"formula": "Cs2Mg3GeAs4", "space_group": "C222", "property": "spin–orbit splittings at the band edges", "method": {"name": "r²SCAN with spin–orbit coupling", "program": "dft", "known_error": "In our tests on 11 semiconductors with no atom heavier than tellurium, r²SCAN's split-off energies were typically 5% under the measured ones (in Carrier and Wei, arXiv:cond-mat/0403409), while its gaps are usually too narrow, and its spin splittings have had only one test against measurement (Sakano et al., arXiv:1205.3005)."}, "notes": ["The bands, and so the gap, were made self-consistent with spin–orbit coupling, with no atom moved."], "caution": "The crystal's structure or ground state is in some doubt; see the notes after the results.", "structure": {"cell": {"a": 6.153, "b": 14.983, "c": 6.146}, "sites": [["Cs", "4k", 0.25, 0.25, 0.2483], ["Mg", "2a", 0, 0, 0], ["Mg", "2b", 0, 0.5, 0], ["Mg", "2c", 0.5, 0, 0.5], ["Ge", "2d", 0, 0, 0.5], ["As", "8l", 0.2334, 0.0987, 0.7332]], "relaxed_in": "r²SCAN+rVV10", "starting_structure": "a calculated one, made by putting other elements into a structure from the Materials Project or the Crystallography Open Database and relaxing it with the learned potential PET-OMat"}, "values": {"r²SCAN_gap_without_the_coupling_eV": 1.05, "r²SCAN_gap_with_the_coupling_eV": 1.03, "valence_top_at": "Γ", "conduction_bottom_at": "Γ", "valence_spin_splitting_meV": 0, "valence_spin_splitting_coefficient_α_eV_Å": 0.05, "conduction_spin_splitting_meV": 0, "conduction_spin_splitting_coefficient_α_eV_Å": 0.11}, "ground_state": {"method": "r²SCAN+rVV10", "program": "dft", "energy_above_hull_meV_per_atom": 0, "magnetic_order": "none"}, "notes_on_the_results": {"notes": ["Without the coupling, neither edge is a threefold level that lies clear of the other bands, so no split-off energy is given.", "Spins at the valence edge: the band's two branches lie within 1 meV of each other. Near Γ they part by 2αk, with a linear coefficient α of 0.05 eV Å along [0 0 1], under 0.05 along [1 0 0], and next to nothing at right angles to both. The spins point towards the point or away from it, in a radial pattern, one way where k lies along [0 1 0] and the other way where it lies across that. Their component along any one axis makes up at most 47% of their squared length, with each direction of k weighted by its splitting squared. Rashba's pattern makes up 0% of the spins' squared length, with the same weights.", "Spins at the conduction edge: the band's two branches lie within 1 meV of each other. Near Γ they part by 2αk, with a linear coefficient α of 0.11 eV Å across [0 1 0] and next to nothing along it. The spins turn the opposite way to k as k goes round the point, in Dresselhaus's pattern. Their component along any one axis makes up at most 53% of their squared length, with each direction of k weighted by its splitting squared. Rashba's pattern makes up 0% of the spins' squared length, with the same weights.", "The remaining notes are on the crystal's structure and ground state.", "At its size, the gap in r²SCAN+rVV10 is typically 20 to 40% too narrow, by our tests, and can be under half the real one."]}, "run_times": {"this_property": ["r²SCAN single point, 2 runs (10 atoms): 15 s (36 k-points) and 28 s (144 k-points) on 4 vCPUs (Intel Xeon).", "r²SCAN single point with band energies, 2 runs (10 atoms, 36 k-points): 24 s (bands at 33 k-points) and 50 s (bands at 64 k-points) on 4 vCPUs (Intel Xeon).", "r²SCAN+SOC single point with band energies (10 atoms, 36 k-points, with a search for the band edges over many further k-points): 55 s on 16 vCPUs (Intel Xeon).", "Together these used 22 vCPU-minutes."]}}